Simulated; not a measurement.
{"formula": "ZrC", "space_group": "Fm-3m", "property": "relaxed structure and ground state", "method": {"name": "r²SCAN+D4", "program": "dft", "in_general": "The crystal is relaxed with density functional theory in a plane-wave PAW code, using r²SCAN+D4, with spin. That is r²SCAN, a meta-GGA functional, with the D4 correction for dispersion forces. DFT starts from a learned potential's guess (PET-MAD or PET-OMat) where that lies near the starting structure, and from the starting structure too where the guess goes far. A few collinear magnetic orders are tried wherever a moment survives, and the relaxation keeps the starting symmetry unless such an order lowers it. All this is at 0 K, for perfectly ordered crystals, without zero-point energy, spin–orbit coupling or a Hubbard U. D4 adds an attraction between pairs of atoms, whose strength goes by their elements, their numbers of neighbours and their estimated charges, and a term for triples. For many elements the pairs' strength can change abruptly with the number of neighbours, which put steps of up to 40 meV per atom in the energies of their measured crystals as we scaled the cells. Such steps turned up with Be, Na, Mg, K, Ca, Cr, Mn, Fe, Co, Ni, Rb, Sr, Tc, Ru, Pd, In, Sn, Cs, Ba, Eu, Re, Os, Tl and Pb, though seldom with some of them. Smaller ones, of up to about 7 meV per atom, also turned up with some of the other elements, most often Mo and W."}, "structure": {"cell": {"a": 4.704}, "sites": [["Zr", "4a", 0, 0, 0], ["C", "4b", 0.5, 0.5, 0.5]], "relaxed_in": "r²SCAN+D4", "starting_structure": "a measured one from the Crystallography Open Database", "before_relaxation": {"space_group": "Fm-3m", "cell": {"a": 4.7}, "sites": [["Zr", "4a", 0, 0, 0], ["C", "4b", 0.5, 0.5, 0.5]]}}, "values": {"volume_Å3_per_atom": 13.01, "density_g_per_cm3": 6.59, "formation_energy_eV_per_atom": -1.022, "band_gap_eV": 0.0, "magnetic_order": "none"}, "measured": ["Measured at 298 K: a = 4.700 Å (Journal of Solid State Chemistry, 2012; COD 1562921). The relaxed volume is 0.3% larger."], "notes_on_the_results": {"notes": ["Relaxed ZrC: space group Fm-3m, 2 atoms in the primitive cell, 13.01 Å³ per atom, 6.59 g/cm³", "Neighbours: Zr has 6 C at 2.35 Å and 12 Zr at 3.33 Å [ZrC₆ octahedron]. C has 6 Zr at 2.35 Å.", "Formation energy: −1.022 eV per atom, from ω-Zr (space group P6/mmm; r²SCAN+D4 puts this form 13 meV per atom lower than hcp Zr) and graphite (space group P6_3/mmc).", "Magnetism: no moments. No lower state came from starting with parallel spins.", "Band gap (r²SCAN+D4): none, so it is a metal. Its electrons could fill whole bands, but these overlap the next by at least 1.32 eV. The density of states at the Fermi level, averaged over about 0.1 eV, is 0.13 per eV per atom."]}, "run_times": {"this_calculation": ["r²SCAN+D4 single point, 4 runs (2 atoms): from 1 s (7×7×7 k-mesh, spin-polarised) to 3 s (13×13×13 k-mesh, spin-polarised, light settings) on 4 vCPUs (Intel Xeon), summing to 6 s.", "r²SCAN+D4 relaxation, 2 runs (2 atoms): 8 s (15×15×15 k-mesh, 5 steps) and 9 s (20×20×20 k-mesh, 4 steps) on 4 vCPUs (Intel Xeon).", "r²SCAN+D4 single point with band energies (2 atoms, 12×12×12 k-mesh, bands at 256 k-points): 2 s on 4 vCPUs (Intel Xeon).", "Together these used 1.7 vCPU-minutes."]}}